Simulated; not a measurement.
{"formula": "Rb2CeThS4", "space_group": "P2/m", "property": "plasma frequency and Fermi velocity", "method": {"name": "r²SCAN+rVV10", "program": "The DFT code and BoltzTraP2 26.3.1", "known_error": "In our tests on 28 metals, its plasma frequencies missed the measured ones by 13% in the median and were mostly too high, most of all in the magnets Fe and FeSn, at 1.7 and 2.6 times the measured."}, "notes": ["BoltzTraP2 interpolated the bands from 336 irreducible k-points. The sums over the Fermi surface are at 300 K, without spin–orbit coupling. The plasma frequency is Drude's, unscreened. All electrons are taken to have one mean free path λ, which isn't calculated. Correlations that make electrons heavier are left out.", "These are the figures of the magnetic order that is given, and can change much with that order.", "Where Ce's 4f states lie at the Fermi level, their correlation can make the real velocity and plasma frequency far lower.", "The remaining notes are on the crystal's structure and ground state.", "r²SCAN leaves the 4f electron of trivalent Ce at the Fermi level, which can make an insulator a metal. A partly filled 4f shell has several states in r²SCAN, and a calculation can end in one that is up to 0.1 eV per atom above the lowest.", "r²SCAN+rVV10 can give a metal moments that are too large, or that the real one lacks, and can choose the wrong order."], "caution": "The crystal's structure or ground state is in some doubt; see the notes after the results.", "values": {"plasma_frequency_eV": 1.49, "rms_fermi_velocity_1e5_m_per_s": 1.93, "resistivity_times_mean_free_path_1e-16_ohm_m2": 46.3, "lowest_plasma_frequency_eV": 0.93, "highest_plasma_frequency_eV": 1.71, "resistivity_times_mean_free_path_along_best_axis_1e-16_ohm_m2": 34.7, "resistivity_times_mean_free_path_along_worst_axis_1e-16_ohm_m2": 118}, "structure": {"cell": {"a": 7.247, "b": 4.178, "c": 8.015, "beta": 107.48}, "sites": [["Rb", "1a", 0, 0, 0], ["Rb", "1e", 0.5, 0.5, 0], ["Ce", "1f", 0, 0.5, 0.5], ["Th", "1g", 0.5, 0, 0.5], ["S", "2m", 0.2423, 0, 0.7027], ["S", "2n", 0.2721, 0.5, 0.2974]], "relaxed_in": "r²SCAN+rVV10", "starting_structure": "a calculated one from the Alexandria database"}, "ground_state": {"method": "r²SCAN+rVV10", "program": "dft", "energy_above_hull_meV_per_atom": 36, "magnetic_order": "antiferromagnetic", "kind_of_order_is_decided_in_this_method": false}, "notes_on_the_results": {"notes": ["The plasma frequency is 1.71 eV at 2° from a, 1.69 along b and 0.93 at 2° from the normal to the ab plane, with a root mean square of 1.49. On their own k-mesh, these sums have 0.66 states per eV and atom at the Fermi level.", "The resistivity times λ is 34.7 × 10⁻¹⁶ Ω m² at 2° from a, 36.3 along b and 118 at 2° from the normal to the ab plane, with a harmonic mean of 46.3.", "The remaining notes are on the crystal's structure and ground state.", "The magnetic order is undecided, since the lowest states are too close to rank with confidence."]}, "run_times": {"this_property": ["r²SCAN+rVV10 single point with band energies, 5 runs (16 atoms, 192 k-points, spin-polarised): from 2.3 min (bands at 52 k-points) to 5.5 min (bands at 320 k-points) on 16 vCPUs (Intel Xeon), summing to 23 min.", "BoltzTraP2, band interpolation and Boltzmann transport, 3 runs (16 atoms, 14 bands): from 2 s (52 irreducible k-points) to 4 s (336 irreducible k-points) on 4 vCPUs (AMD EPYC), summing to 8 s.", "Together these used 6.1 vCPU-hours."]}}